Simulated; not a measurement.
{"formula": "K2MoBr4F2", "space_group": "Fmmm", "property": "magnetic ground state among collinear orders", "method": {"name": "r²SCAN+U+rVV10 (U = 2.7 eV on Mo)", "program": "dft", "known_error": "On oxides and halides with a U in our tests, it told rightly whether a magnet has a net moment or is an antiferromagnet in 158 of 184, missed measured ordered moments by 0.3 μB on average, and gave an order to 10 of 11 that really have none. Its competing phases and elements may have used any of our builds. Put on one zero, their energies agreed within 0.13 meV per atom in nine of ten, but about one magnetic run in fifty ended in another state."}, "notes": ["The moments are spins alone, and a site's is that within a sphere whose radius is about 0.4 of its atom's shortest bond. That holds only a third to three quarters of a 4d or 5d ion's spin."], "caution": "Some of these results are doubtful; see the notes after them.", "structure": {"cell": {"a": 8.658, "b": 10.259, "c": 10.691}, "sites": [["K", "8f", 0.25, 0.25, 0.25], ["Mo", "4a", 0, 0, 0], ["Br", "8h", 0, 0.2499, 0], ["Br", "8i", 0, 0, 0.243], ["F", "8g", 0.2207, 0, 0]], "relaxed_in": "r²SCAN+U+rVV10 (U = 2.7 eV on Mo)", "starting_structure": "a calculated one, made by putting other elements into a structure from the Materials Project or the Crystallography Open Database and relaxing it with the learned potential PET-OMat"}, "values": {"magnetic_order": "antiferromagnetic", "kind_of_order_is_decided_in_this_method": true, "net_moment_μB_per_formula_unit": 0.0, "site_moments_μB": {"Mo": [1.03, -1.03]}, "list_of_orders": [{"order": "the ground state's order (spins opposed in none of the Mo–Mo pairs at 6.71 Å and all at 6.88 Å)", "energy_meV_per_magnetic_atom": -3.1}, {"order": "spins opposed in all of the Mo–Mo pairs at 6.71 Å and none at 6.88 Å", "energy_meV_per_magnetic_atom": -2.8}, {"order": "spins opposed in half of the Mo–Mo pairs at 6.71 Å and half at 6.88 Å", "energy_meV_per_magnetic_atom": -1.7}, {"order": "spins opposed in all of the Mo–Mo pairs at 6.71 Å and all at 6.88 Å", "energy_meV_per_magnetic_atom": -0.6}, {"order": "parallel spins", "energy_meV_per_magnetic_atom": 0}]}, "ground_state": {"method": "r²SCAN+U+rVV10", "program": "dft", "energy_above_hull_meV_per_atom": 27}, "notes_on_the_results": {"notes": ["By their coarse meshes of k-points, the list's energies can be several meV off.", "Spins are parallel out to 6.71 Å, and opposed in all of the Mo–Mo pairs at 6.88 Å and in all at 7.41 Å. The spins form alternating (001) layers, 5.3 Å apart. With its spins parallel, the net moment is 2.00 μB per formula unit, which counts the spin outside the spheres too.", "This is the lowest state found from six collinear starts. The list's distances and energies, per Mo, are from rougher runs with fewer k-points, on the structure relaxed from parallel spins. With the full k-points, and relaxed only where that promised a gain, this state lies 3.1 meV per Mo below parallel spins. Relaxing this order promised next to no gain, so its structure is the one to which the parallel start relaxed. The list leaves out the state without moments, which lies at +651.", "The electrons with a U may settle in several states, and this is the lowest that a search found in this cell.", "The gap in r²SCAN+U+rVV10 may be too narrow, but a U on Mo or W can also open a gap in a crystal that is really a metal."]}}